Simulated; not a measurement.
{"material": "Ta2PdSe6", "space_group": "C2/m (12)", "method": "Plane-wave PAW DFT in our DFT code, on a perfect, fully ordered crystal, which may really be disordered, or stable only at another pressure or temperature. The main method, r²SCAN, relaxed it at 0 K within its space group, and searched its primitive cell for a lower electronic or magnetic state. Its Fermi surface is in r²SCAN, PBEsol, LAK (the meta-GGA of Lebeda, Aschebrock and Kümmel), HSE06 and r²SCAN with spin–orbit coupling, all from that structure and any moments, with no further search. Spin–orbit coupling is left out unless it's named. The interpolated bands were cut into sheets at a row of energies, for a thermal mean at 295 K, and Chambers's formula was summed over the electrons' semiclassical orbits on them, without magnetic breakdown. Except in any section on phonons, the scattering isn't calculated. Every state is assumed to have either the same mean free path λ or the same relaxation time, whose size then cancels from the weak-field Hall coefficient. The Hall tensors for assumed scattering in r²SCAN, PBEsol, LAK, HSE06 and r²SCAN with spin–orbit coupling, at 295 and 0 K, and any bands' parts of them, come instead from further runs, in which our own code summed the weak-field limit of Chambers's formula over the sheets' triangles, with no orbits. Those sheets were cut at the usual accuracy.", "definitions": "The Hall tensor R is that of E = (R B) × J, and is negative for electrons. Its mean is a third of its trace. The Hall density is 1/|eR|, from that mean, and counts the carriers only for a single round pocket. ρλ is the resistivity times an equal path, and its mean is that of the mean conductivity. The Hall mobility is the size of the mean R over the mean resistivity, so in an anisotropic metal it mixes directions. It's left out where the anisotropy is extreme, or puts it above the mobility for every choice of axes. The ballistic conductance is per area of the named plane. x lies along a, y in the plane of a and b, and z at right angles to both.", "tests": "Our tests, as shares of a Hall tensor's largest component (or of 0.5e-10 m³/C, if that is more), for assumed scattering: in the main method, finer meshes and sheets moved about 4,000 metals' tensors at 0 K by a median 0.3%, about one in 100 by over 10%, and the worst by 56%. Our own sum over the triangles stands in for the orbits where the usual sheets failed, where ρλ differs over tenfold between directions, or where the tensors at 0 and 295 K lie very far apart. In PBEsol, VASP with BoltzTraP2 repeated 131 cells of up to 8 atoms within a median 2.5% for equal paths and 5% for equal times, though a tenth were over about 20% off, and the worst 73%. The finer settings moved the mean transverse magnetoresistance at 100 T nm by a median 0.3% of itself and up to 20%, where it's over 0.001%. HSE06's k-mesh is twice as coarse as the others', and neither it nor the phonons' meshes were tested.", "lab_check": "Our Hall coefficients missed their lab check, which was fixed beforehand for equal paths. In 15 nonmagnetic compounds at room temperature, two of them silicides and none an aluminide, the main method's differed from the measured ones by a median 59%, with one sign wrong, and 5 of 14 elements' signs were wrong too. For equal times the compounds' differed by 57%, with no sign wrong. With the phonons' own scattering they differed by 39%, with no sign wrong, in the 14 that gave a value. Most of the measurements are of films or were read off figures, and three doubtful ones were left out. Other studies of three of our worst misses, which we looked for only afterwards, differ from those used by up to tenfold and lie nearer to ours, so these figures may overstate our errors up to twofold.", "doubts": ["Dispersion may matter to its structure, and was left out, so any weakly bound layers or chains may lie too far apart.", "Some of these results are doubtful; see the notes after them."], "with_the_phonons'_scattering": "Its phonons weren't calculated, so its stability is unchecked too.", "Hall_coefficient_at_295_K_for_assumed_scattering_1e-10_m3_C": {"r²SCAN": {"equal_mean_free_paths": {"xx": 0.702, "xz": 4.2, "yy": -26.0, "zx": 41.9, "zz": 10.7, "mean": -4.89}, "equal_relaxation_times": {"xx": 88.1, "xz": 1.28, "yy": -101.0, "zx": 8.88, "zz": 94.2, "mean": 27.1}}, "PBEsol": {"equal_mean_free_paths": {"xx": 20.8, "xz": 5.5, "yy": -64.5, "zx": 34.7, "zz": 42.1, "mean": -0.558}, "equal_relaxation_times": {"xx": 37.5, "xz": -0.123, "yy": -94.7, "zx": 8.46, "zz": 31.6, "mean": -8.51}}, "LAK": {"equal_mean_free_paths": {"xx": -61.2, "xz": 0.537, "yy": -75.4, "zx": 17.3, "zz": -65.7, "mean": -67.5}, "equal_relaxation_times": {"xx": 58.1, "xz": 3.33, "yy": -129.0, "zx": 20.4, "zz": 74.3, "mean": 1.03}}, "HSE06": {"equal_mean_free_paths": {"xx": -70.8, "xz": -13.5, "yy": -2.04, "zx": -24.9, "zz": -165.0, "mean": -79.2}, "equal_relaxation_times": {"xx": 50.6, "xz": -5.74, "yy": -121.0, "zx": -31.7, "zz": 21.8, "mean": -16.3}}, "r²SCAN with spin–orbit coupling": {"equal_mean_free_paths": {"xx": 4.69, "xz": 10.9, "yy": -46.4, "zx": 68.4, "zz": 53.1, "mean": 3.8}, "equal_relaxation_times": {"xx": 78.4, "xz": 4.28, "yy": -90.6, "zx": 26.8, "zz": 100.0, "mean": 29.3}}}, "its_mean_for_equal_paths": {"sign": "The methods disagree on its sign.", "range_across_methods_1e-10_m3_C": 83.0, "as_percent_of_their_mean_size": 270.0, "equal_times_give_the_opposite_sign_in": ["r²SCAN", "LAK"]}, "from_that_mean": {"HSE06": {"sign": "as of electrons", "Hall_density_1e22_per_cm3": 0.0788, "Hall_density_per_atom": 0.0186}}, "by_band_in_r²SCAN_for_equal_paths": {"about": "The bands near the Fermi level, upwards in energy, but for those with next to no part. Two that a screw axis sticks together on a face of the zone count as one.", "bands": [{"percent_of_the_conductivity": 46.1, "part_of_the_mean_Hall_coefficient_1e-10_m3_C": 44.6}, {"percent_of_the_conductivity": 53.9, "part_of_the_mean_Hall_coefficient_1e-10_m3_C": -49.5}]}, "magnetoresistance": {"about": "The rise of the resistivity in a field, in % and to no finer than 0.001, for equal paths. It depends only on the field times the path. A mean is over fields and currents along x, y and z. These values have no lab check.", "transverse_mean": {"r²SCAN": {"100 T nm": 3.0, "1000 T nm": 74.0}, "PBEsol": {"100 T nm": 1.9, "1000 T nm": 56.0}, "LAK": {"100 T nm": 3.9, "1000 T nm": 100.0}, "HSE06": {"100 T nm": 4.4, "1000 T nm": 95.0}, "r²SCAN with spin–orbit coupling": {"100 T nm": 3.0, "1000 T nm": 71.0}}, "longitudinal_mean": {"r²SCAN": {"100 T nm": 3.5, "1000 T nm": 76.0}, "PBEsol": {"100 T nm": 2.3, "1000 T nm": 64.0}, "LAK": {"100 T nm": 3.8, "1000 T nm": 51.0}, "HSE06": {"100 T nm": 4.6, "1000 T nm": 63.0}, "r²SCAN with spin–orbit coupling": {"100 T nm": 3.5, "1000 T nm": 73.0}}, "in_r²SCAN_at_100_T_nm": {"field along x": {"current along x": 8.9, "current along y": 3.7, "current along z": 6.4}, "field along y": {"current along x": 1.3, "current along y": 0.054, "current along z": 0.42}, "field along z": {"current along x": 5.5, "current along y": 0.69, "current along z": 1.6}}}, "Fermi_surface": {"r²SCAN": {"rho_lambda_1e-16_ohm_m2": {"xx": 3750.0, "xz": -470.0, "yy": 37.7, "zx": -470.0, "zz": 264.0, "mean": 94.5}, "mean_speed_1e5_m_s": 4.05, "ballistic_conductance_1e15_S_m2": {"(001)": 0.05, "(100)": 0.0304, "(010)": 0.143, "(110)": 0.137, "(101)": 0.0477, "(011)": 0.135, "(111)": 0.126}}, "PBEsol": {"rho_lambda_1e-16_ohm_m2": {"xx": 2010.0, "xz": -225.0, "yy": 29.3, "zx": -225.0, "zz": 181.0, "mean": 73.0}, "mean_speed_1e5_m_s": 4.12, "ballistic_conductance_1e15_S_m2": {"(001)": 0.0643, "(100)": 0.0393, "(010)": 0.184, "(110)": 0.176, "(101)": 0.0613, "(011)": 0.174, "(111)": 0.162}}, "LAK": {"rho_lambda_1e-16_ohm_m2": {"xx": 5360.0, "xz": -663.0, "yy": 38.9, "zx": -663.0, "zz": 335.0, "mean": 100.0}, "mean_speed_1e5_m_s": 4.49, "ballistic_conductance_1e15_S_m2": {"(001)": 0.0439, "(100)": 0.0268, "(010)": 0.137, "(110)": 0.131, "(101)": 0.0418, "(011)": 0.129, "(111)": 0.12}}, "HSE06": {"rho_lambda_1e-16_ohm_m2": {"xx": 5670.0, "xz": -714.0, "yy": 33.7, "zx": -714.0, "zz": 393.0, "mean": 90.5}, "mean_speed_1e5_m_s": 5.27, "ballistic_conductance_1e15_S_m2": {"(001)": 0.0418, "(100)": 0.0257, "(010)": 0.155, "(110)": 0.149, "(101)": 0.0399, "(011)": 0.147, "(111)": 0.136}}, "r²SCAN with spin–orbit coupling": {"rho_lambda_1e-16_ohm_m2": {"xx": 3230.0, "xz": -377.0, "yy": 36.0, "zx": -377.0, "zz": 249.0, "mean": 90.8}, "mean_speed_1e5_m_s": 3.95, "ballistic_conductance_1e15_S_m2": {"(001)": 0.0511, "(100)": 0.031, "(010)": 0.149, "(110)": 0.143, "(101)": 0.0486, "(011)": 0.141, "(111)": 0.131}}}, "at_0_K": {"Hall_coefficient_1e-10_m3_C": {"r²SCAN": {"equal_mean_free_paths": {"xx": -11.8, "xz": -12.0, "yy": 38.2, "zx": -5.48, "zz": -103.0, "mean": -25.4}, "equal_relaxation_times": {"xx": 78.9, "xz": -4.25, "yy": -77.3, "zx": -13.1, "zz": 51.6, "mean": 17.7}}, "PBEsol": {"equal_mean_free_paths": {"xx": 20.9, "xz": 8.97, "yy": -29.4, "zx": 54.4, "zz": 55.5, "mean": 15.6}, "equal_relaxation_times": {"xx": 33.2, "xz": -0.504, "yy": -79.3, "zx": 8.92, "zz": 23.7, "mean": -7.47}}, "LAK": {"equal_mean_free_paths": {"xx": -110.0, "xz": 10.7, "yy": -96.5, "zx": 108.0, "zz": -70.2, "mean": -92.3}, "equal_relaxation_times": {"xx": 43.5, "xz": 6.93, "yy": -139.0, "zx": 31.7, "zz": 83.3, "mean": -4.1}}, "HSE06": {"equal_mean_free_paths": {"xx": -104.0, "xz": -15.0, "yy": -38.8, "zx": 18.4, "zz": -229.0, "mean": -124.0}, "equal_relaxation_times": {"xx": 35.9, "xz": -5.45, "yy": -123.0, "zx": -29.6, "zz": 8.07, "mean": -26.4}}, "r²SCAN with spin–orbit coupling": {"equal_mean_free_paths": {"xx": -7.01, "xz": -3.36, "yy": 21.1, "zx": 15.4, "zz": -45.3, "mean": -10.4}, "equal_relaxation_times": {"xx": 69.7, "xz": -0.835, "yy": -70.4, "zx": 4.88, "zz": 60.5, "mean": 19.9}}}, "largest_change_of_a_component_with_finer_meshes_and_sheets_in_r²SCAN": {"equal_mean_free_paths": {"1e-10_m3_C": 0.17, "percent_of_the_largest_component": 0.2}, "equal_relaxation_times": {"1e-10_m3_C": 0.47, "percent_of_the_largest_component": 0.6}}}, "copper_calculated_likewise": {"Hall_coefficient_at_295_K_1e-10_m3_C": {"with_the_phonons'_scattering": {"r²SCAN": -0.399, "PBEsol": -0.389, "RPBE": -0.477}, "equal_mean_free_paths": {"r²SCAN": -0.357, "PBEsol": -0.358, "LAK": -0.35, "HSE06": -0.375}, "equal_relaxation_times": {"r²SCAN": -0.452, "PBEsol": -0.453, "LAK": -0.444, "HSE06": -0.472}}, "transverse_magnetoresistance_at_100_T_nm_percent": {"r²SCAN": 0.027, "PBEsol": 0.027, "LAK": 0.027, "HSE06": 0.028}}, "structure_in_r²SCAN": {"conventional_cell": {"lengths_A": [13.1491, 3.4051, 10.7397], "angles_deg": [90.0, 118.2, 90.0]}, "primitive_vectors_A": [[6.5745, -1.7026, 0.0], [6.5745, 1.7026, 0.0], [-5.0743, 0.0, 9.4653]], "fractional_sites": [["Pd", 0.0, 0.0, 0.0], ["Ta", 0.3198, 0.3198, 0.7083], ["Ta", 0.6802, 0.6802, 0.2917], ["Se", 0.0128, 0.0128, 0.2364], ["Se", 0.9872, 0.9872, 0.7636], ["Se", 0.2121, 0.2121, 0.1292], ["Se", 0.7879, 0.7879, 0.8708], ["Se", 0.3363, 0.3363, 0.4623], ["Se", 0.6637, 0.6637, 0.5377]]}, "notes_on_the_results": {"doubts": ["The mean Hall coefficient's sign depends on the scattering: r²SCAN's for equal paths is the opposite of that for equal times, and so may be wrong.", "In r²SCAN its bands' parts of the mean Hall coefficient for equal paths nearly cancel, so unequal scattering could change even its sign.", "In r²SCAN its ρλ differs 100-fold between directions, so a polycrystal's Hall coefficient can lie far from this mean.", "In r²SCAN, PBEsol, LAK, HSE06 and r²SCAN with spin–orbit coupling it conducts so poorly in some direction that the Hall components with the current or the Hall voltage along it, and so their mean, may be numerically unsure.", "In r²SCAN and LAK the Hall tensor's terms change sharply with energy, which our row of energies may not resolve, so at 295 K it may be 10% off or more."]}, "run_times": ["r²SCAN relaxation of the crystal, with a search for lower electronic states, in our DFT code (9 atoms): 1,059 s on 32 vCPUs (Intel Xeon).", "r²SCAN Fermi sheets at 295 K, with their orbits in a magnetic field, in our DFT code (9 atoms): 258 s on 16 vCPUs (Intel Xeon).", "r²SCAN Fermi sheets at 0 K, with their orbits in a magnetic field, in our DFT code, 2 runs (9 atoms): 97 to 202 s each on 16 vCPUs (Intel Xeon).", "PBEsol Fermi sheets at 295 K, with their orbits in a magnetic field, in our DFT code (9 atoms): 132 s on 16 vCPUs (Intel Xeon).", "PBEsol Fermi sheets at 0 K, with their orbits in a magnetic field, in our DFT code (9 atoms): 54 s on 16 vCPUs (AMD EPYC).", "LAK Fermi sheets at 295 K, with their orbits in a magnetic field, in our DFT code (9 atoms): 143 s on 16 vCPUs (AMD EPYC).", "LAK Fermi sheets at 0 K, with their orbits in a magnetic field, in our DFT code (9 atoms): 171 s on 16 vCPUs (Intel Xeon).", "HSE06 Fermi sheets at 295 K, with their orbits in a magnetic field, in our DFT code (9 atoms): 351 s on 16 vCPUs (Intel Xeon).", "HSE06 Fermi sheets at 0 K, with their orbits in a magnetic field, in our DFT code (9 atoms): 839 s on 16 vCPUs (Intel Xeon).", "r²SCAN with spin–orbit coupling Fermi sheets at 295 K, with their orbits in a magnetic field, in our DFT code (9 atoms): 653 s on 16 vCPUs (Intel Xeon).", "r²SCAN with spin–orbit coupling Fermi sheets at 0 K, with their orbits in a magnetic field, in our DFT code (9 atoms): 261 s on 16 vCPUs (AMD EPYC).", "r²SCAN Fermi sheets at 295 K, for the sum over their triangles, in our DFT code (9 atoms): 282 s on 16 vCPUs (AMD EPYC 9755).", "PBEsol Fermi sheets at 295 K, for the sum over their triangles, in our DFT code (9 atoms): 221 s on 16 vCPUs (AMD EPYC).", "LAK Fermi sheets at 295 K, for the sum over their triangles, in our DFT code (9 atoms): 471 s on 16 vCPUs (Intel Xeon 6975P-C).", "HSE06 Fermi sheets at 295 K, for the sum over their triangles, in our DFT code (9 atoms): 1,498 s on 16 vCPUs (Intel Xeon).", "r²SCAN with spin–orbit coupling Fermi sheets at 295 K, for the sum over their triangles, in our DFT code, in which at least one calculation stopped for want of memory: 261 s on 16 vCPUs (Intel Xeon).", "r²SCAN with spin–orbit coupling Fermi sheets at 295 K, for the sum over their triangles, in our DFT code (9 atoms): 412 s on 32 vCPUs (AMD EPYC).", "r²SCAN Fermi sheets at 0 K, for the sum over their triangles, in our DFT code (9 atoms): 217 s on 16 vCPUs (Intel Xeon)."]}